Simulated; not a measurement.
{"formula": "Y2ZrN3", "space_group": "I4/mmm", "property": "Bader charges", "method": {"name": "r²SCAN, with Bader's analysis of the density", "program": "our DFT code", "known_error": "In our tests on over 100 crystals, our DFT code's and VASP's mean charges of an element differed by 0.01 e in the median, and by about 0.3 e at most, in perchlorates, where our DFT code's match a calculation with all the electrons."}, "notes": ["A Bader charge is not an oxidation state: in a salt it's usually smaller, and in an alloy it also counts how the atoms share the space.", "Our own script averages the atoms' charges, and gives any maximum of the density on a bond between two like atoms of a non-metal or metalloid to those atoms.", "Electrons between the atoms, as in an electride, count as an atom's unless the density has a maximum there."], "caution": "The crystal's structure or ground state is in some doubt; see the notes after the results.", "structure": {"cell": {"a": 3.384, "c": 14.302}, "sites": [["Y", "4e", 0, 0, 0.3352], ["Zr", "2a", 0, 0, 0], ["N", "2b", 0, 0, 0.5], ["N", "4e", 0, 0, 0.1592]], "relaxed_in": "r²SCAN", "starting_structure": "a calculated one from the Alexandria database"}, "values": {"mean_charges_e": {"Y": 1.89, "Zr": 2.1, "N": -1.96}, "mean_basin_volumes_Å3": {"Y": 12.7, "Zr": 12.2, "N": 14.8}}, "ground_state": {"method": "r²SCAN", "program": "our DFT code", "energy_above_hull_meV_per_atom": 33, "magnetic_order": "none"}, "notes_on_the_results": {"notes": ["The remaining notes are on the crystal's structure and ground state.", "Another structure of this formula, one from OQMD in space group P-3m1, lies 27 meV per atom below the crystal."]}, "run_times": {"this_property": ["Our DFT code, r²SCAN single point with Bader charges (6 atoms, 1,125 k-points): 13 s on 4 vCPUs (AMD EPYC)."]}}